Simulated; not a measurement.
{"reaction": "Zn(acac)2(NH2Me) → Zn(acac)2 + MeNH2", "what": "Loss of NH2Me from bis(acetylacetonato)(methylamine)zinc as a neutral molecule, in the gas", "ligands": {"acac": "acetylacetonato", "NH2Me": "methylamine"}, "about": "Each species is calculated as one uncharged molecule in vacuum, in its lowest form found, whatever its form in a real solid, liquid or vapour. Molecules are chosen to fill series, and some have never been made.", "series": ["Loss of L from Zn(acac)2L as a neutral molecule, in the gas", "Loss of NH2Me from Zn(NH2Me)Z2 as a neutral molecule, in the gas"], "method": {"program": "The DFT code, in Gaussian basis sets, with all electrons and scalar relativity (X2C).", "structures": "Shapes, conformers and spins were searched with the learned potential OrbMol-v2. The lowest few of each spin were then relaxed in PBE0-D3(BJ), which also gave the harmonic vibrations. That used x2c-TZVPPall on C and H, and the energies' basis on other atoms.", "energies": "Single points on those structures, each with a search for lower electronic states, in x2c-TZVPPall (quadruple zeta from K on) with added diffuse functions, and with no counterpoise correction. Open shells are unrestricted, and so is a singlet where that lowers it. Each species has the spin that is lowest in ωB97M-V, which is the main method. ωB97M(2) is a double hybrid.", "CCSD(T)": "On restricted Hartree–Fock orbitals, in x2c-TZVPPall, plus MP2's change on going to x2c-QZVPPall with added diffuse functions. Hf to Hg instead have cc-pwCVTZ-PP and cc-pwCVQZ-PP, with core potentials. The valence is correlated, with any shells just under it, and the rest is frozen. It isn't extrapolated to a complete basis.", "thermal_terms": "An ideal gas at 1 bar, of rigid rotors with PBE0-D3(BJ)'s unscaled harmonic vibrations. The entropy of modes under about 100 cm⁻¹ is damped by Grimme's formula. Only one conformer counts, so entropies and free energies of floppy molecules are rough. All the methods share these terms, and the spin–orbit shift.", "charges_and_bond_orders": "Intrinsic charges and spin populations come from the DFT code's own form of intrinsic atomic orbitals, and bond orders are Wiberg–Mayer indices in similar orbitals.", "spin_orbit_coupling": "Only degenerate radicals' first-order lowering is counted, from their PBE0 orbitals, or for a free atom from the DFT code's built-in PBE atom."}, "check_against_measurements": "This reaction counts as unchecked, as the check had too few cases like it. On 25 measured binding enthalpies of neutral ligands (mostly CO on transition metals, and amines and ethers on group 13), ωB97M-V is off by a mean of 13 kJ/mol (12%), and misses the marks that were set beforehand.", "check_of_the_search": "Of 139 random reactions that were searched again, with 2.5 times the effort and other random starts, 0 of 263 species and 2 of 32 saddles came out over 4 kJ/mol lower. The largest fall in a barrier was 41 kJ/mol (13%). The reaction enthalpies moved by a mean of 0.1 kJ/mol (0.04%). That leaves out 1 whose repeat hadn't ended.", "products_less_reactants": {"enthalpy_at_298_K_kJ_per_mol": {"ωB97M-V": 47.1, "PBE0-D3(BJ)": 43.1, "r²SCAN-D4": 47.8, "ωB97M(2)": 46.4, "CCSD(T)": 52.7}, "agreement": "The 5 values agree on its sign. They span 10 kJ/mol, or 20% of ωB97M-V's.", "its_parts_kJ_per_mol": {"ωB97M-V electronic energy": 54.2, "spin–orbit shift": 0.0, "PBE0-D3(BJ) zero-point energy": -6.3, "heating to 298 K": -0.8}, "PBE0-D3(BJ)_entropy_at_298_K_J_per_mol_K": 137, "ωB97M-V_Gibbs_energy_at_1_bar_kJ_per_mol": {"298 K": 6, "500 K": -24, "700 K": -53}, "D3(BJ)_dispersion's_part_of_PBE0's_value_kJ_per_mol": 16.1}, "the_broken_bond_in_PBE0-D3(BJ)": {"ligand": "NH2Me", "distances_Å": {"Zn–N": 2.109}, "bond_order": 0.2, "relaxed_force_constant_N_per_m": 78, "ligand's_intrinsic_charge_e": 0.08, "ligand's_Bader_charge_e": 0.13, "electronic_energy_to_part_the_unrelaxed_fragments_kJ_per_mol": 111, "their_relaxation_afterwards_kJ_per_mol": {"the rest": -60, "the ligand": -1}}, "ceilings_on_the_rate": {"method": "A rough ceiling, as no path was searched: the equilibrium constant, times the rate at which the two products would rejoin if every collision of hard spheres 5 Å across did so, and at most kT/h. A barrier to rejoining, a change of spin or the need to line up makes the real rate lower, perhaps by powers of ten. It's the forward rate alone, in the high-pressure limit, so a small molecule at a reactor's pressure can be far slower, and a surface far faster. The rates aren't checked against measurements, and an error of 10 kJ/mol changes one 8-fold at 300 °C. The methods share their entropies, whose error can be tenfold too, and isn't in the spread.", "200 °C": {"log10_of_the_rate_per_s": {"ωB97M-V": 12.0, "PBE0-D3(BJ)": 12.5, "r²SCAN-D4": 12.0, "ωB97M(2)": 12.1, "CCSD(T)": 11.4}, "spread_across_methods_in_powers_of_ten": 1.1, "in_ωB97M-V": {"set_by": "the products' parting", "ΔH_kJ_per_mol": 45, "log10_of_the_prefactor_of_exp(−ΔH/RT)_per_s": 17.0}}, "300 °C": {"log10_of_the_rate_per_s": {"ωB97M-V": 13.0, "PBE0-D3(BJ)": 13.1, "r²SCAN-D4": 12.9, "ωB97M(2)": 13.0, "CCSD(T)": 12.5}, "spread_across_methods_in_powers_of_ten": 0.6, "at the cap that kT/h sets": ["PBE0-D3(BJ)"], "in_ωB97M-V": {"set_by": "the products' parting", "ΔH_kJ_per_mol": 43, "log10_of_the_prefactor_of_exp(−ΔH/RT)_per_s": 16.9}}, "400 °C": "In every method it's at the cap that kT/h sets, 10^13.1 per s, so the energies don't limit it."}, "species": [{"species": "Zn(acac)2(NH2Me)", "name": "bis(acetylacetonato)(methylamine)zinc", "formula": "C11H19NO4Zn", "spin": "singlet", "starts_relaxed": {"by the learned potential": 48, "by DFT, until clearly higher": 3}, "in_PBE0-D3(BJ)": {"bonds_to_the_centre": [{"ligand": "acac", "count": 2, "binds": "by 2 of its 2 possible donor atoms", "distances_Å": {"Zn–O": [1.968, 2.067]}, "sum_of_those_bonds'_orders": 0.36, "ligand's_intrinsic_charge_e": -0.8}, {"ligand": "NH2Me", "count": 1, "distances_Å": {"Zn–N": 2.109}, "bond_order": 0.2, "relaxed_force_constant_N_per_m": 78, "ligand's_intrinsic_charge_e": 0.08}], "angles_degrees": {"N–Zn–O": [85, 87, 111, 128], "O–Zn–O": [90, 91, 93, 95, 121, 171]}, "centre's_charge_e": {"intrinsic": 1.52, "Bader": 1.38}, "dipole_moment_D": 2.46, "highest_filled_level_eV": -6.17, "orbital_gap_eV": 5.42, "zero_point_energy_kJ_per_mol": 767.4, "entropy_at_298_K_J_per_mol_K": 660, "strongest_harmonic_infrared_bands_[cm⁻¹,km/mol]": [[984, 186], [1457, 210], [1534, 335], [1571, 889], [1658, 1016]], "atoms_Å": "Zn 0.000 0.000 0.000; C -1.131 3.454 -2.367; C -0.653 2.070 -2.026; O -0.386 1.861 -0.813; C -0.532 1.128 -3.057; C -0.077 -0.185 -2.898; C 0.043 -1.060 -4.114; O 0.259 -0.732 -1.809; H -0.392 4.183 -2.030; H -2.053 3.653 -1.816; H -1.312 3.587 -3.432; H -0.791 1.446 -4.057; H -0.590 -1.939 -3.982; H 1.072 -1.417 -4.195; H -0.237 -0.546 -5.032; C -3.562 -1.078 2.064; C -2.139 -1.158 1.591; O -1.742 -0.166 0.914; C -1.384 -2.287 1.924; C -0.044 -2.509 1.567; C 0.612 -3.789 2.008; O 0.678 -1.722 0.904; H -3.694 -0.163 2.646; H -3.855 -1.936 2.665; H -4.220 -1.001 1.196; H -1.876 -3.055 2.504; H 0.917 -4.350 1.122; H 1.521 -3.554 2.566; H -0.040 -4.410 2.620; C 0.958 1.105 2.599; N 1.390 1.037 1.201; H 0.846 0.091 2.982; H -0.017 1.588 2.644; H 1.658 1.652 3.236; H 2.296 0.592 1.132; H 1.459 1.962 0.796"}}, {"species": "Zn(acac)2", "name": "bis(acetylacetonato)zinc", "formula": "C10H14O4Zn", "spin": "singlet", "starts_relaxed": {"by the learned potential": 32, "by DFT, until clearly higher": 1}, "in_PBE0-D3(BJ)": {"bonds_to_the_centre": [{"ligand": "acac", "count": 2, "binds": "by 2 of its 2 possible donor atoms", "distances_Å": {"Zn–O": [1.937, 1.938]}, "sum_of_those_bonds'_orders": 0.42, "ligand's_intrinsic_charge_e": -0.77}], "angles_degrees": {"O–Zn–O": [97, 116]}, "centre's_charge_e": {"intrinsic": 1.53, "Bader": 1.39}, "dipole_moment_D": 0.0, "highest_filled_level_eV": -6.66, "orbital_gap_eV": 5.4, "zero_point_energy_kJ_per_mol": 592.5, "entropy_at_298_K_J_per_mol_K": 556, "strongest_harmonic_infrared_bands_[cm⁻¹,km/mol]": [[1449, 467], [1474, 150], [1509, 410], [1575, 941], [1645, 1249]], "atoms_Å": "Zn 0.000 0.000 0.000; C -3.290 -1.869 1.816; C -2.188 -0.886 1.556; O -1.479 -1.131 0.536; C -2.027 0.196 2.430; C -1.056 1.200 2.333; C -1.033 2.287 3.365; O -0.166 1.290 1.436; H -2.858 -2.865 1.930; H -3.947 -1.903 0.944; H -3.874 -1.622 2.700; H -2.718 0.263 3.258; H -1.147 3.251 2.867; H -1.812 2.171 4.115; H -0.056 2.292 3.852; C 3.704 -1.571 -1.196; C 2.396 -0.840 -1.245; O 1.721 -0.873 -0.173; C 2.026 -0.195 -2.431; C 0.846 0.528 -2.646; C 0.616 1.155 -3.988; O -0.078 0.715 -1.800; H 4.316 -1.150 -0.395; H 3.518 -2.616 -0.940; H 4.250 -1.519 -2.135; H 2.716 -0.262 -3.259; H 0.484 2.231 -3.859; H 1.431 0.969 -4.685; H -0.316 0.767 -4.406"}}, {"species": "MeNH2", "name": "methylamine", "formula": "CH5N", "smiles": "CN", "spin": "singlet"}], "run_times": ["search over shapes, conformers and spins, with the learned potential OrbMol-v2, 3 runs (7 to 36 atoms): 12 to 468 s each on 4 vCPUs (AMD EPYC, Intel Xeon).", "PBE0-D3(BJ) relaxations and vibrations, in the DFT code, 2 runs (29 to 36 atoms): 352 to 925 s each on 16 vCPUs (AMD EPYC).", "single points in four functionals, with PBE0's charges and bond orders, in the DFT code, 2 runs (29 to 36 atoms): 192 to 360 s each on 16 vCPUs (AMD EPYC, Intel Xeon).", "PBE0-D3(BJ) relaxations and vibrations, in the DFT code (7 atoms): 18 s on 4 vCPUs (AMD EPYC).", "single points in four functionals, with PBE0's charges and bond orders, in the DFT code (7 atoms): 11 s on 4 vCPUs (AMD EPYC).", "CCSD(T) in a triple-zeta basis, and MP2 in a quadruple-zeta one, in the DFT code, 2 runs (29 to 36 atoms): 56 to 140 s each on one H200.", "CCSD(T) in a triple-zeta basis, and MP2 in a quadruple-zeta one, in the DFT code (7 atoms): 5 s on 4 vCPUs (AMD EPYC).", "PBE0-D3(BJ) single points of the two unrelaxed fragments, in the DFT code (29 atoms): 21 s on 16 vCPUs (AMD EPYC)."]}